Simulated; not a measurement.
{"stack_from_the_bottom_up": "Mo(110) | about 12 Cl atoms per nm² | Mo(110)", "subject": "The electrical resistance and the adhesion of a join that holds foreign atoms, such as an etch, a precursor or the air leaves, as at the floor of a via in a chip's wiring.", "series": ["Conductors on both sides of about 12 Cl atoms per nm² (what changes is the conductor)", "Cl between two crystals of Mo(110) (what changes is its amount)", "About 12 foreign atoms per nm² between two crystals of Mo(110) (what changes is their element)"], "method": {"structure": "Plane-wave PAW r²SCAN in our DFT code, at 0 K, with a smooth cutoff centred on 450 eV and no spin–orbit coupling. The slab has 87 atoms and 56 Å², with vacuum beyond it and a dipole correction. Its crystals share one plane lattice, at which each bulk was relaxed along the normal. Each lead's outer planes keep that bulk's spacing, and the upper ones move as one block. The rest was relaxed with 14 k-points in the plane and 0.2 eV of Gaussian smearing, without spin.", "search": "The learned potentials PET-MAD-XS and PET-MAD proposed forms, in 990 relaxations and short anneals. Those varied each crystal's translation and twin, the foreign atoms' places, and the number of each lead's atoms at its face (by whole formula units), which come from or go to its bulk. 3 of 4 independent searches ended within 0.01 J/m² of PET-MAD's lowest. r²SCAN relaxed 14 forms, and the lowest that kept both leads' crystals whole is given. The faces, their orientation and the repeat were chosen, and the foreign atoms were kept at the join and from forming a gas's molecules, so their loss wasn't tried.", "resistance": "Landauer transmission at zero bias between two semi-infinite perfect crystals, from plane-wave PAW DFT in our DFT code, in r²SCAN, PBEsol and LAK (the meta-GGA of Lebeda, Aschebrock and Kümmel), all on one structure. The junction's potential comes from a slab of 167 atoms, with about 15 Å or more of each crystal, k-points that span 38 Å or more, a Gaussian smearing of 0.1 eV and no search for lower electronic states. Each crystal's potential comes from a bulk run of its own. The plane waves fade out smoothly around 450 eV in r²SCAN, 390 eV in PBEsol and 570 eV in LAK. The conductance per area, G, is averaged over the electrons' energies at 300 K, with the atoms at rest, and is summed over 1,171 inequivalent k-points in r²SCAN, which the program refined. With G₁ and G₂ the perfect crystals' ballistic conductances, the specific resistance is 1/G − (1/G₁ + 1/G₂)/2, a formula that takes the arriving electrons' directions to be randomised. 1 fΩ m² is 10⁻¹⁵ Ω m².", "adhesion": "The work of separation is the least that was found for a cut at the join, with the foreign atoms free to take any place on either face, so a fast crack may need more. The leads' atoms only relax after each such move, though that can rebuild a face. None comes from or goes to the bulk on parting, so the faces keep any vacancies of the join. The potentials relaxed 878 partings, and r²SCAN their best 4. Those came from two independent searches, whose works agreed within 0.01 J/m². They tried other places for the foreign atoms only in cuts that ran among them or within about a plane of the nearest, though then from any depth, and only relaxed the other cuts. Each half keeps the stack's plane lattice, and was shaken and relaxed by r²SCAN, with no other search for reconstructions. The energies are single points with 32 k-points and 0.15 eV of smearing, extrapolated to none, each with a search for lower electronic states, which tries other magnetic orders in r²SCAN only. PBEsol and RPBE use r²SCAN's structures, scaled evenly to their own mean volume of the two leads."}, "checks_and_errors": {"resistance": "This method missed its lab check. On sharp joins of 27 pairs of elemental metals, the main method differed from the resistances measured in cold, mostly sputtered multilayers by a factor of 1.8 on average, with 16 too high, and several off by over threefold. A magnet counted by a quarter of the sum of its two spins' resistances. Without the 4 pairs that mix most in those samples the mean factor was 1.6. Where two pairs' measurements differ by over 75%, it ordered them rightly 83% of the time. Through a layer of h-BN it was many orders of magnitude under the one measurement, whose transferred sheet may not have been in clean contact. We found no usable measurement for a conducting liner, a residue or a compound's join. As a second code, SIESTA with TBtrans repeated 88 of our smaller junctions in PBEsol, on the same structures and by the same formula. Of those, 53 had a liner or residue, and 81 were drawn at random. It gave no result on 2 more. It hadn't finished 2 more. Our DFT code's whole resistance differed from SIESTA's by a median 1.9%, and by at most 17%.", "adhesion": "Works of adhesion missed our lab check, on 12 similar pairs, nearly all with Cu. Clean cells at 0 K differed from the measurements, most of which were made hot, by 99% of their size on average (10 too high).", "our_tests_of_these_stacks": "In 12 stacks, longer leads with refined k-points moved the resistance by under 4%, but by 9% through graphene. In eight, denser k-points moved the work by under 1%. The structure is far less sure. Nearly tied forms have differed twofold in resistance. In ten such joins a repeat of 1.6 to 2 times the area, with nearly the same amount, changed the resistance by a median 11% and by up to 33%. It changed the work by a median 11% and by up to 43%, except that the weakest join's doubled. Those changes include any misses of the searches. In 12 drawn at random, a search of twice the effort from another seed ended over 0.01 J/m² lower twice and higher twice, by up to 0.09 J/m² (about 4% of a typical work). ", "limits": "A join with foreign atoms is in the lowest form that was found with the conductors' faces free to rearrange, and not as a process would leave it. Leads of one conductor are aligned or twinned, so their clean join has no ordinary grain boundary and little or no resistance, whereas two conductors' has its own. The repeat is too small for wide islands. Semilocal functionals can make an oxide or a halide conduct too well."}, "layers_in_r²SCAN": {"lower Mo": {"crystal": "bcc", "surface_cells": 8, "principal_strains_in_the_plane_percent": [0.0, 0.0], "strain_along_the_normal_percent": 0.0}, "Cl": {"atoms": {"Cl": 7}, "atoms_per_nm2": 12.5, "range_of_their_heights_A": 3.0}, "upper Mo": {"crystal": "bcc", "surface_cells": 8, "principal_strains_in_the_plane_percent": [0.0, 0.0], "strain_along_the_normal_percent": 0.0, "least_angle_between_its_closest_rows_and_those_of_the_crystal_below_deg": 0}, "the_conductor's_atoms_at_the_join_beyond_two_perfect_faces": 0}, "resistance": {"by_method": {"r²SCAN": {"specific_resistance_fOhm_m2": 196, "conductance_per_fOhm_m2": 0.00507, "perfect_crystal's_ballistic_conductance_per_fOhm_m2": 1.16, "percent_of_channels_reflected": 99.6, "program's_estimate_of_the_k_sum's_error_in_the_conductance_percent": 1.0}, "PBEsol": {"specific_resistance_fOhm_m2": 149, "conductance_per_fOhm_m2": 0.006686, "perfect_crystal's_ballistic_conductance_per_fOhm_m2": 1.2, "percent_of_channels_reflected": 99.4, "program's_estimate_of_the_k_sum's_error_in_the_conductance_percent": 1.0}, "LAK": {"specific_resistance_fOhm_m2": 202, "conductance_per_fOhm_m2": 0.004927, "perfect_crystal's_ballistic_conductance_per_fOhm_m2": 1.11, "percent_of_channels_reflected": 99.6, "program's_estimate_of_the_k_sum's_error_in_the_conductance_percent": 1.0}}, "range_across_methods_as_percent_of_their_mean": 29.2, "what_it_adds_to_a_via_of_10_by_10_nm_in_r²SCAN_ohm": 1960}, "adhesion": {"the weakest cut": {"work_of_separation_J_m2": {"r²SCAN": 0.04, "PBEsol": 0.01, "RPBE": -0.04}, "Cl_atoms_on_each_half": {"lower": 4, "upper": 3}, "outer_layers_of_each_relaxed_half_ending_at_its_face": {"lower": "8 Mo / 8 Mo / 4 Cl", "upper": "8 Mo / 8 Mo / 3 Cl"}, "work_functions_of_the_parted_faces_in_r²SCAN_eV": {"lower half": 4.47, "upper half": 4.47}}}, "other_low_forms": [{"r²SCAN_energy_over_the_given_form_J_m2": 0.008, "r²SCAN_specific_resistance_fOhm_m2": 313, "doubts": ["Some of these results are doubtful; see the notes after them."], "notes_on_the_results": {"doubts": ["In r²SCAN: under 1% of the channels pass, so this is tunnelling, for which the method gives only trends and orders of magnitude."]}}, {"r²SCAN_energy_over_the_given_form_J_m2": 0.009, "r²SCAN_specific_resistance_fOhm_m2": 280, "doubts": ["Some of these results are doubtful; see the notes after them."], "notes_on_the_results": {"doubts": ["In r²SCAN: under 1% of the channels pass, so this is tunnelling, for which the method gives only trends and orders of magnitude."]}}], "with_copper_for_comparison": {"Cu(111) | about 12 Cl atoms per nm² | Cu(111)": {"specific_resistance_fOhm_m2": {"r²SCAN": 182, "PBEsol": 129, "LAK": 200}, "work_of_separation_J_m2": {"r²SCAN": 0.04, "PBEsol": 0.02, "RPBE": -0.03}}}, "bonds_and_charges_in_r²SCAN": {"Cl": {"its_atoms": {"Cl": {"atoms": 7, "mean_bader_charge_e": -0.63}}, "their_neighbours": {"Cl-Cl": {"shortest_A": 3.42}, "Cl-Mo": {"shortest_A": 2.48, "within_2.96_A": {"for_each_atom": 3.0, "mean_A": 2.55}}}, "the_leads'_atoms_that_it_touches_beyond_that_range": {"Mo": {"atoms": 16, "mean_bader_charge_e": 0.21}}}, "the leads' deeper relaxed planes": {"lower Mo": {"Mo": {"atoms": 16, "mean_bader_charge_e": 0.04}}, "upper Mo": {"Mo": {"atoms": 16, "mean_bader_charge_e": 0.04}}}, "net_bader_charge_e_per_nm2": {"Cl": -7.8}}, "notes": ["From the bottom up, the repeat's layers of atoms around the Cl are 8 Mo / 8 Mo / 3 Cl / 4 Cl / 8 Mo / 8 Mo, with 2.2, 1.9, 3.0, 2.0 and 2.2 Å between their mean heights. One plane there is crossed by no bond of under 3.14 Å between the leads' atoms.", "A small or negative work, as in r²SCAN, PBEsol and RPBE, is unsure, since these methods have no long-range dispersion and only r²SCAN relaxed the gap. A negative one can mean that the rearranged halves lie lower, or that the faces repel at that gap in that method.", "In r²SCAN, PBEsol and LAK: under 1% of the channels pass, so this is tunnelling, for which the method gives only trends and orders of magnitude."], "structure": {"about": "The relaxed slab. Its first 16 atoms and its next 16 are perfect crystal, which the lower and the upper lead continue.", "cell_A": [[7.7178, 0.0, 0.0], [2.5726, 7.2764, 0.0], [0.0, 0.0, 38.0]], "atoms_A": [["Mo", 5.145, 3.638, 8.728], ["Mo", 5.145, 6.367, 8.728], ["Mo", 2.573, 1.819, 8.728], ["Mo", 2.573, 4.548, 8.728], ["Mo", 0.0, 0.0, 8.728], ["Mo", 7.718, 2.729, 8.728], ["Mo", 7.718, 5.457, 8.728], ["Mo", 5.145, 0.91, 8.728], ["Mo", 6.432, 4.548, 6.5], ["Mo", 3.859, 0.0, 6.5], ["Mo", 3.859, 2.729, 6.5], ["Mo", 3.859, 5.457, 6.5], ["Mo", 1.286, 0.91, 6.5], ["Mo", 1.286, 3.638, 6.5], ["Mo", 9.004, 6.367, 6.5], ["Mo", 6.432, 1.819, 6.5], ["Mo", 4.705, 1.562, 28.861], ["Mo", 7.278, 6.109, 28.861], ["Mo", 7.278, 3.381, 28.861], ["Mo", 7.278, 0.652, 28.861], ["Mo", 2.133, 5.2, 28.861], ["Mo", 2.133, 2.471, 28.861], ["Mo", 4.705, 7.019, 28.861], ["Mo", 4.705, 4.29, 28.861], ["Mo", 5.992, 2.471, 31.089], ["Mo", 8.564, 7.019, 31.089], ["Mo", 8.564, 4.29, 31.089], ["Mo", 0.847, 1.562, 31.089], ["Mo", 3.419, 6.109, 31.089], ["Mo", 3.419, 3.381, 31.089], ["Mo", 3.419, 0.652, 31.089], ["Mo", 5.992, 5.2, 31.089], ["Mo", 1.29, 0.907, 15.456], ["Mo", 8.977, 3.746, 15.353], ["Mo", 9.085, 6.332, 15.338], ["Mo", 6.34, 1.881, 15.351], ["Mo", 6.472, 4.489, 15.376], ["Mo", 6.41, 7.241, 15.294], ["Mo", 3.864, 2.64, 15.336], ["Mo", 3.898, 5.465, 15.294], ["Mo", 2.589, 1.822, 13.196], ["Mo", 2.561, 4.535, 13.183], ["Mo", 2.565, 7.259, 13.195], ["Mo", 7.734, 2.706, 13.234], ["Mo", 7.705, 5.443, 13.178], ["Mo", 5.161, 0.917, 13.182], ["Mo", 5.16, 3.645, 13.178], ["Mo", 5.14, 6.377, 13.209], ["Mo", 3.862, 2.726, 10.95], ["Mo", 3.857, 5.457, 10.948], ["Mo", 1.286, 0.909, 10.962], ["Mo", 1.288, 3.633, 10.958], ["Mo", 9.004, 6.362, 10.95], ["Mo", 6.437, 1.816, 10.958], ["Mo", 6.427, 4.551, 10.969], ["Mo", 3.86, 0.003, 10.949], ["Mo", 3.419, 6.107, 22.131], ["Mo", 3.444, 3.344, 22.32], ["Mo", 3.42, 0.651, 22.132], ["Mo", 5.969, 5.234, 22.321], ["Mo", 5.989, 2.468, 22.131], ["Mo", 8.589, 6.982, 22.32], ["Mo", 8.568, 4.292, 22.132], ["Mo", 0.824, 1.596, 22.323], ["Mo", 4.693, 7.035, 24.417], ["Mo", 4.706, 4.289, 24.376], ["Mo", 4.718, 1.543, 24.417], ["Mo", 7.279, 6.108, 24.377], ["Mo", 7.266, 3.398, 24.416], ["Mo", 7.278, 0.651, 24.377], ["Mo", 2.146, 5.182, 24.418], ["Mo", 2.133, 2.47, 24.378], ["Mo", 3.419, 0.651, 26.62], ["Mo", 5.992, 5.199, 26.65], ["Mo", 5.992, 2.471, 26.619], ["Mo", 8.565, 7.018, 26.651], ["Mo", 8.565, 4.29, 26.62], ["Mo", 0.846, 1.562, 26.65], ["Mo", 3.42, 6.109, 26.619], ["Mo", 3.419, 3.38, 26.65], ["Cl", 7.17, 0.54, 17.278], ["Cl", 2.644, 4.498, 20.268], ["Cl", 6.785, 4.078, 20.274], ["Cl", 5.552, 5.79, 17.292], ["Cl", 5.196, 0.846, 20.269], ["Cl", 1.631, 0.451, 20.277], ["Cl", 2.247, 2.517, 17.28]]}, "run_times": ["r²SCAN relaxation of a bulk crystal, in our DFT code (1 atoms): 4 s on 8 vCPUs (AMD EPYC).", "r²SCAN relaxation of the bulk crystals on their common plane lattice, in our DFT code (1 atoms): 9 s on 16 vCPUs (AMD EPYC).", "search for the stack's forms with the learned potentials PET-MAD-XS and PET-MAD, 4 runs (87 atoms): 1,281 to 1,774 s each on 16 vCPUs (AMD EPYC, Intel Xeon).", "r²SCAN relaxation of the stack, in our DFT code, 14 runs (85 to 88 atoms): 14 to 30 s each on one H200.", "r²SCAN single point of a strained bulk crystal, in our DFT code (1 atoms): 15 s on 16 vCPUs (AMD EPYC).", "r²SCAN single point, in our DFT code, 5 runs (43 to 87 atoms): 26 to 47 s each on one H200.", "search for the weakest cut with the learned potentials PET-MAD-XS and PET-MAD, 2 runs (87 atoms): 172 to 203 s each on 16 vCPUs (AMD EPYC, Intel Xeon).", "r²SCAN relaxation of one of the parted halves, in our DFT code, 8 runs (43 to 44 atoms): 8 to 13 s each on one H200.", "PBEsol relaxation of a bulk crystal, in our DFT code (1 atoms): 6 s on 8 vCPUs (AMD EPYC).", "PBEsol single point, in our DFT code, 3 runs (43 to 87 atoms): 13 to 23 s each on one H200.", "RPBE relaxation of a bulk crystal, in our DFT code (1 atoms): 6 s on 8 vCPUs (AMD EPYC).", "RPBE single point, in our DFT code, 3 runs (43 to 87 atoms): 14 to 21 s each on one H200.", "r²SCAN transmission in our DFT code, 6 runs (167 atoms): 70 to 438 s each on one H200.", "PBEsol transmission in our DFT code, 2 runs (167 atoms): 70 to 373 s each on one H200.", "LAK transmission in our DFT code, 2 runs (167 atoms): 103 to 478 s each on one H200."]}